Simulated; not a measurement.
{"formula": "Cu2CdSiS4", "space_group": "Pmn2_1", "property": "Seebeck coefficient against doping and temperature", "of": {"carriers": "holes"}, "method": {"name": "Boltzmann equation at a constant relaxation time, on r²SCAN's bands with spin–orbit coupling", "program": "The DFT code and BoltzTraP2 26.3.1", "known_error": "In our only tests with gaps over 1 eV in r²SCAN, on three oxides and TiCoSb, whose gaps reach 2.2 eV, it fell short of all 14 measured coefficients, typically by a third."}, "notes": ["BoltzTraP2 interpolated the bands from 114 k-points that symmetry leaves distinct, and misses further points near the edges by about 3 meV.", "Each mass is that of one parabolic band with as many holes and the same conductivity or Seebeck coefficient.", "The values without an axis are for grains of all orientations side by side.", "While one sign of carrier conducts, the coefficient depends on how the relaxation time changes with energy, and not on its length. The second set of values has scattering in proportion to the density of states, which in doped crystals missed measurements by more, nearly always falling short, and sometimes had the wrong sign.", "Doping only moves the Fermi level in the static crystal's bands, which is crude at 10²¹ per cm³. Phonon drag and polarons are left out, and whether the crystal can be so doped or so heated isn't calculated.", "The remaining notes are on the crystal's structure and ground state.", "r²SCAN puts Cu's and Ag's filled d levels too high, so such a compound's gap is typically 0.6 to 1.1 eV too narrow, and can close."], "caution": "Some of these results are doubtful; see the notes after them.", "structure": {"cell": {"a": 7.61, "b": 6.439, "c": 6.241}, "sites": [["Cu", "4b", 0.2485, 0.1752, 0], ["Cd", "2a", 0, 0.3469, 0.4969], ["Si", "2a", 0, 0.6809, 0.9934], ["S", "2a", 0, 0.3589, 0.9041], ["S", "2a", 0, 0.7086, 0.3359], ["S", "4b", 0.2238, 0.8405, 0.8653]], "relaxed_in": "r²SCAN", "starting_structure": "a calculated one from the Materials Project"}, "values": {"net_doping_per_cm3": [1e+18, 1e+19, 1e+20, 1e+21], "seebeck_coefficient_microvolt_per_K": {"300 K": [542, 347, 176, 83], "600 K": [684, 486, 297, 147], "900 K": [758, 561, 366, 188]}, "seebeck_coefficient_with_scattering_by_density_of_states_microvolt_per_K": {"300 K": [456, 262, 92, 20], "600 K": [573, 376, 188, 55], "900 K": [624, 452, 258, 94]}, "seebeck_coefficient_by_axis_microvolt_per_K": {"a": {"300 K": [534, 339, 170, 80], "600 K": [676, 478, 290, 140], "900 K": [748, 551, 356, 178]}, "b": {"300 K": [544, 348, 170, 86], "600 K": [682, 485, 296, 160], "900 K": [770, 574, 379, 208]}, "c": {"300 K": [566, 371, 198, 87], "600 K": [704, 506, 315, 154], "900 K": [772, 575, 379, 196]}}, "conductivity_over_relaxation_time_1e18_per_ohm_m_s": {"300 K": [0.023, 0.23, 2.1, 15], "600 K": [0.017, 0.17, 1.7, 14], "900 K": [0.014, 0.14, 1.4, 12]}, "conductivity_over_relaxation_time_by_axis_1e18_per_ohm_m_s": {"a": {"300 K": [0.045, 0.44, 3.9, 27], "600 K": [0.032, 0.32, 3.0, 25], "900 K": [0.025, 0.25, 2.4, 21]}, "b": {"300 K": [0.01, 0.1, 0.93, 5.8], "600 K": [0.0075, 0.075, 0.72, 5.9], "900 K": [0.0062, 0.062, 0.61, 5.5]}, "c": {"300 K": [0.014, 0.14, 1.4, 12], "600 K": [0.013, 0.13, 1.2, 12], "900 K": [0.011, 0.11, 1.1, 10]}}, "undoped_seebeck_coefficient_microvolt_per_K": {"900 K": -611}, "undoped_seebeck_coefficient_with_scattering_by_density_of_states_microvolt_per_K": {"900 K": -792}, "undoped_seebeck_coefficient_by_axis_microvolt_per_K": {"a": {"900 K": -525}, "b": {"900 K": -702}, "c": {"900 K": -658}}, "undoped_conductivity_over_relaxation_time_1e18_per_ohm_m_s": {"900 K": 0.00098}, "undoped_conductivity_over_relaxation_time_by_axis_1e18_per_ohm_m_s": {"a": {"900 K": 0.0013}, "b": {"900 K": 0.00071}, "c": {"900 K": 0.00097}}, "undoped_carriers_of_each_sign_per_cm3": {"900 K": 8800000000000000.0}, "fermi_level_below_the_valence_band_top_eV": {"300 K": [-0.1, -0.03, 0.04, 0.17], "600 K": [-0.27, -0.15, -0.02, 0.14], "900 K": [-0.47, -0.29, -0.11, 0.09]}, "conductivity_mass_in_electron_masses": {"300 K": [1.2, 1.2, 1.4, 1.9], "600 K": [1.6, 1.6, 1.7, 2.0], "900 K": [2.0, 2.0, 2.1, 2.3]}, "seebeck_mass_in_electron_masses": {"300 K": [1.5, 1.5, 1.7, 2.9], "600 K": [2.2, 2.2, 2.3, 3.0], "900 K": [2.6, 2.6, 2.6, 2.9]}, "highest_power_factor_over_relaxation_time_1e10_W_per_m_K2_s": {"300 K": 10, "600 K": 30, "900 K": 43}, "doping_at_that_power_factor_per_cm3": {"300 K": 1e+21, "600 K": 1e+21, "900 K": 1e+21}, "seebeck_coefficient_at_that_power_factor_microvolt_per_K": {"300 K": 83, "600 K": 147, "900 K": 188}, "with_a_coefficient_of_at_least_100_microvolt_per_K": {"highest_power_factor_over_relaxation_time_1e10_W_per_m_K2_s": {"300 K": 8.7}, "doping_at_that_power_factor_per_cm3": {"300 K": 5e+20}, "seebeck_coefficient_at_that_power_factor_microvolt_per_K": {"300 K": 100}}, "gap_of_these_bands_eV": 1.43}, "ground_state": {"method": "r²SCAN", "program": "dft", "energy_above_hull_meV_per_atom": 0, "magnetic_order": "none"}, "notes_on_the_results": {"notes": ["The bands have a gap of 1.43 eV, against a gap of 1.44 eV without spin–orbit coupling.", "Within 0.3 eV of their top, the valence bands have maxima at Γ (one valley), at the zone-boundary point k = (0, 0.5, 0) (one valley, 0.07 eV lower), at Γ (one valley, 0.14 eV lower), at Γ (one valley, 0.16 eV lower) and further off at other points. Here k is in the reciprocal axes of the conventional cell. Valleys with a barrier of under 15 meV between them count as one.", "At 900 K and light doping, the undoped crystal's own electrons and holes shrink the second set's values, which then hang on the gap.", "The undoped values hang on the gap, and the coefficient above all on the assumption that electrons and holes have the same relaxation time. At 900 K they hold only for a perfect crystal, since a real one's defects can outnumber so few carriers. At 900 K the coefficient can be tens of μV/K off, since the sums count no state over 18 kT from the Fermi level. At 300 and 600 K the gap is too wide for the sums to give them.", "The highest power factor is sought among the dopings of 10¹⁷ to 10²¹ per cm³ that give the coefficient the carriers' own sign, and leave the Fermi level within 0.5 eV of the gap. At 300, 600 and 900 K it is still rising at one of those limits. At 300 K its coefficient is under 100 μV/K in size, so the carriers' own conduction of heat would leave a poor thermoelectric."]}, "run_times": {"this_property": ["r²SCAN+SOC single point with band energies, 3 runs (16 atoms, 36 k-points): from 56 s (bands at 30 k-points) to 1.9 min (bands at 72 k-points) on 16 vCPUs (AMD EPYC), summing to 3.9 min.", "BoltzTraP2, band interpolation and Boltzmann transport (16 atoms, 26 bands, 114 irreducible k-points): 10 s on 4 vCPUs (AMD EPYC).", "BoltzTraP2, band interpolation and search for valleys (16 atoms, 26 bands, 114 irreducible k-points): 4 s on 4 vCPUs (AMD EPYC).", "Together these used 63 vCPU-minutes."]}}